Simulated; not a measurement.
{"formula": "TlVTeO6", "space_group": "P312", "property": "relaxed structure and formation energy", "method": {"name": "r²SCAN", "program": "our DFT code", "known_error": "On oxides and halides in our tests, it missed measured formation enthalpies by 0.07 eV per atom and volumes by 1% on average. Its competing phases and elements may have used any of our builds. Put on one zero, their energies agreed within 0.13 meV per atom in nine of ten, but about one magnetic run in fifty ended in another state."}, "notes": ["A learned potential took the relaxation's first steps, and DFT finished it. No distortion of lower symmetry was looked for, except any that an order of spins or orbitals brings, so the crystal may be unstable against one.", "The values with spin–orbit coupling rest on a further run, with no atom moved. All the others leave it out. In our tests on six compounds, our DFT code and VASP differed by 0.01 eV per atom on average in the coupling's effect on the formation energy.", "The hull is built from a list of measured and predicted phases of these elements, in the same method. Most of those were relaxed by a learned potential and then loosely by DFT, which in a few left the potential's cell as it was.", "In our tests the cohesive energies of 22 transition metals missed by 0.4 eV per atom on average, and a compound carries its elements' errors in proportion.", "Without spin–orbit coupling, which lowers free atoms of Tl, Pb, Bi and Po, the cohesive energy is too high.", "The formation energy is relative to hcp Tl, bcc V, trigonal Te and O₂ molecules."], "caution": "Some of these results are doubtful; see the notes after them.", "structure": {"cell": {"a": 5.122, "c": 6.125}, "sites": [["Tl", "1a", 0, 0, 0], ["V", "1d", "1/3", "2/3", 0.5], ["Te", "1f", "2/3", "1/3", 0.5], ["O", "6l", 0.0072, 0.3977, 0.6759]], "relaxed_in": "r²SCAN", "before_relaxation": {"source": "a calculated one from the Alexandria database", "space_group": "P312", "cell": {"a": 5.204, "c": 6.254}, "sites": [["Tl", "1a", 0, 0, 0], ["V", "1d", "1/3", "2/3", 0.5], ["Te", "1f", "2/3", "1/3", 0.5], ["O", "6l", 0.0068, 0.3975, 0.6752]]}}, "values": {"formation_energy_eV_per_atom": -1.552, "energy_above_hull_meV_per_atom": 72, "cohesive_energy_eV_per_atom": 4.45, "band_gap_eV": 0.49, "gap_is_direct": true, "least_direct_gap_eV": 0.49, "density_g_per_cm3": 5.71, "volume_Å3_per_atom": 15.46, "magnetic_order": "none", "formation_energy_with_spin_orbit_eV_per_atom": -1.523, "band_gap_with_spin_orbit_eV": 0.49, "least_direct_gap_with_spin_orbit_eV": 0.49, "dimensions_of_bonding": 3, "is_polar": false, "nearest_neighbours_Å": {"V–O": 1.88, "Te–O": 1.93, "Tl–O": 2.83}, "neighbours": {"Tl": "6 O at 2.83 Å [TlO₆ octahedron, angles 76 to 105°]", "V": "6 O at 1.88 Å [VO₆ octahedron, angles 80 to 101°]", "Te": "6 O at 1.93 Å [TeO₆ octahedron, angles 77 to 101°]", "O": "1 V at 1.88 Å, 1 Te at 1.93 Å (V–O–Te 102°) and 1 Tl at 2.83 Å"}, "lowest_mixture_of_other_formulas": [{"formula": "Tl2VTe3O12", "space_group": "R-3m", "share_of_atoms": 0.615, "formation_energy_eV_per_atom": -1.32, "structure_is_by_analogy": true}, {"formula": "TlV3O8", "space_group": "P2_1/m", "share_of_atoms": 0.308, "formation_energy_eV_per_atom": -2.337, "structure_is_from": "the Materials Project"}, {"formula": "Tl2TeO6", "space_group": "P321", "share_of_atoms": 0.077, "formation_energy_eV_per_atom": -0.948, "structure_is_from": "the Materials Project"}], "energy_above_that_mixture_meV_per_atom": 52}, "notes_on_the_results": {"notes": ["With a gap as narrow as this crystal's, r²SCAN can put the wrong valley lowest, as it does in Ge.", "Through its 6 O, Tl shares corners with 6 V and 6 Te. Through its 6 O, V shares edges with 3 Te, and corners with 6 Tl. Through its 6 O, Te shares edges with 3 V, and corners with 6 Tl.", "The crystal lies 72 meV per atom above another structure of this formula, one built by analogy with a form of CsVTeO₆, in space group Ima2. That structure has a formation energy of −1.624 eV per atom and 14.1 Å³ per atom, and is listed with 18 atoms in its primitive cell. On its own mesh of k-points, that structure's gap is 2.3 eV in r²SCAN.", "The relaxed crystal is itself among the listed phases, one from Alexandria.", "No lower state came from starting with parallel spins.", "The band gap is direct, at A.", "Spin–orbit coupling changes the gap by at most a third, and on average narrows the direct gaps by under a third of the least one, so the bands are taken not to be inverted by it.", "In r²SCAN, a gap as narrow as this crystal's is often half the real one, or less."]}, "run_times": {"relaxation_and_ground_state": ["The learned potential PET-OMat, first guess at the structure, which DFT may not use (9 atoms): 11 s on 4 vCPUs (AMD EPYC).", "Our DFT code, r²SCAN single point, 5 runs (9 atoms): from 5 s (100 k-points) to 16 s (384 k-points) on 4 vCPUs, summing to 41 s.", "Our DFT code, r²SCAN relaxation (9 atoms, 150 k-points, 7 steps): 22 s on 4 vCPUs (Intel Xeon).", "Our DFT code, r²SCAN relaxation (9 atoms, 294 k-points, 2 steps): 3 s on 16 vCPUs (AMD EPYC).", "Our DFT code, r²SCAN single point with band energies, 3 runs (9 atoms, 180 k-points): from 8 s (bands at 6 k-points) to 15 s (bands at 138 k-points) on 4 vCPUs (AMD EPYC), summing to 32 s.", "Our DFT code, r²SCAN+SOC single point with band energies (9 atoms, 100 k-points, bands at 9 k-points): 14 s on 4 vCPUs (AMD EPYC).", "Our DFT code, r²SCAN+SOC single point with band energies (9 atoms, 100 k-points, with a search for the band edges over many further k-points): 10 s on 16 vCPUs (Intel Xeon).", "Together these used 11 vCPU-minutes."]}}